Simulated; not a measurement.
{"formula": "K5AtO6", "space_group": "C2/m", "property": "relaxed structure and formation energy", "method": {"name": "r²SCAN", "program": "our DFT code", "known_error": "On oxides and halides in our tests, it missed measured formation enthalpies by 0.07 eV per atom and volumes by 1% on average."}, "notes": ["A learned potential took the relaxation's first steps, and DFT finished it. No distortion of lower symmetry was looked for, except any that an order of spins or orbitals brings, so the crystal may be unstable against one.", "The values with spin–orbit coupling rest on a further run, with no atom moved. All the others leave it out. In our tests on six compounds, our DFT code and VASP differed by 0.01 eV per atom on average in the coupling's effect on the formation energy.", "The hull is built from a list of measured and predicted phases of these elements, in the same method. Most of those were relaxed by a learned potential and then loosely by DFT, which in a few left the potential's cell as it was.", "A label such as K1 counts that element's sites, in the structure's order.", "The formation energy is relative to bcc K, solid At₂ (a calculated form, as the solid has never been made) and O₂ molecules.", "Our list of phases has no other structure of this formula, so none was compared.", "Nearly all the compounds of At from which the hull is built are copies of like elements' compounds, so a missing competing phase is likelier than usual.", "Spin–orbit coupling, left out unless a result names it, is strong in At. In our r²SCAN tests it raised four astatides' formation energies by 0.2 eV per At atom, lowered KAtF₄'s by as much, and narrowed the astatides' gaps by up to 0.9 eV.", "Astatine has no stable isotope, so this crystal is radioactive.", "The gap in r²SCAN is typically 20 to 30% too narrow, by our tests."], "values": {"formation_energy_eV_per_atom": -1.284, "energy_above_hull_meV_per_atom": 0, "band_gap_eV": 1.51, "gap_is_direct": false, "least_direct_gap_eV": 1.58, "density_g_per_cm3": 3.87, "volume_Å3_per_atom": 17.95, "magnetic_order": "none", "formation_energy_with_spin_orbit_eV_per_atom": -1.222, "band_gap_with_spin_orbit_eV": 1.54, "least_direct_gap_with_spin_orbit_eV": 1.62, "dimensions_of_bonding": 3, "is_polar": false, "nearest_neighbours_Å": {"At–O": 2.02, "K–O": 2.64}, "neighbours": {"K1": "6 O (4 at 2.64 and 2 at 3.29 Å)", "K2": "6 O (2 at 2.67, 2 at 2.68 and 2 at 3.14 Å)", "K3": "6 O (2 at 2.70, 2 at 2.71 and 2 at 2.76 Å)", "At": "6 O (2 at 2.02 and 4 at 2.03 Å)", "O1": "1 At at 2.02 Å and 5 K (2 at 2.67, 2 at 2.71 and 1 at 3.29 Å)", "O2": "1 At at 2.03 Å and 5 K (4 at 2.64 to 2.76 and 1 at 3.14 Å)"}, "shortest_distances_of_other_pairs_Å": {"K–At": 3.65, "K–K": 3.65}, "lowest_mixture_of_other_formulas": [{"formula": "K4AtO5", "space_group": "I4", "share_of_atoms": 0.833, "formation_energy_eV_per_atom": -1.244, "structure_is_by_analogy": true}, {"formula": "K2O2", "space_group": "Cmce", "share_of_atoms": 0.167, "formation_energy_eV_per_atom": -1.18, "structure_is_from": "the Materials Project"}], "energy_above_that_mixture_meV_per_atom": -51}, "structure": {"cell": {"a": 6.541, "b": 11.118, "c": 6.343, "beta": 110.95}, "sites": [["K", "2a", 0, 0, 0], ["K", "4g", 0, 0.3294, 0], ["K", "4h", 0, 0.1655, 0.5], ["At", "2d", 0, 0.5, 0.5], ["O", "4i", 0.3147, 0, 0.6946], ["O", "8j", 0.1938, 0.3713, 0.7001]], "relaxed_in": "r²SCAN", "before_relaxation": {"source": "a guess, made by putting other elements into another crystal's structure, with its cell estimated from like compounds, by learned potentials and a fit to DFT's volumes", "space_group": "C2/m", "cell": {"a": 6.485, "b": 11.093, "c": 6.309, "beta": 111.11}, "sites": [["K", "2a", 0, 0, 0], ["K", "4g", 0, 0.3276, 0], ["K", "4h", 0, 0.166, 0.5], ["At", "2d", 0, 0.5, 0.5], ["O", "4i", 0.3111, 0, 0.6979], ["O", "8j", 0.1975, 0.3692, 0.7039]]}}, "notes_on_the_results": {"notes": ["The relaxed crystal is itself among the listed phases, one built by analogy with a form of Na₅IO₆.", "No moments survive from a start with parallel spins.", "The band gap is indirect, from the zone-boundary point k = (0.5, 0.5, −0.5) to Γ. The least direct gap lies at Γ. Here k is in the reciprocal axes of the conventional cell."]}, "run_times": {"relaxation_and_ground_state": ["The learned potential PET-MAD, first guess at the structure, which DFT may not use (12 atoms): 8 s on 4 vCPUs (AMD EPYC).", "Our DFT code, r²SCAN single point, 3 runs (12 atoms): from 9 s (3×3×3 k-mesh) to 48 s (40 k-points, spin-polarised) on 4 vCPUs (Intel Xeon), summing to 84 s.", "Our DFT code, r²SCAN relaxation (12 atoms, 40 k-points, 8 steps): 59 s on 4 vCPUs (Intel Xeon).", "Our DFT code, r²SCAN single point with band energies (12 atoms, 40 k-points, bands at 119 k-points): 15 s on 16 vCPUs (Intel Xeon).", "Our DFT code, r²SCAN single point with band energies (12 atoms, 40 k-points, bands at 45 k-points): 26 s on 4 vCPUs (Intel Xeon).", "Our DFT code, r²SCAN+SOC single point with band energies (12 atoms, 3×3×3 k-mesh, bands at 11 k-points): 16 s on 16 vCPUs (AMD EPYC).", "Together these used 20 vCPU-minutes."]}}